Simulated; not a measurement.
{"formula": "Ag2HgSF2", "space_group": "Cmcm", "property": "Bader charges", "method": {"name": "r²SCAN, with Bader's analysis of the density", "program": "our DFT code", "known_error": "In our tests on over 100 crystals, our DFT code's and VASP's mean charges of an element differed by 0.01 e in the median, and by about 0.3 e at most, in perchlorates, where our DFT code's match a calculation with all the electrons."}, "notes": ["A Bader charge is not an oxidation state: in a salt it's usually smaller, and in an alloy it also counts how the atoms share the space.", "Our own script averages the atoms' charges, and gives any maximum of the density on a bond between two like atoms of a non-metal or metalloid to those atoms.", "The values leave out spin–orbit coupling.", "The remaining notes are on the crystal's structure and ground state.", "r²SCAN puts Cu's and Ag's filled d levels too high, so such a compound's gap is typically 1 to 2 eV too narrow, and can close."], "structure": {"cell": {"a": 12.905, "b": 5.651, "c": 6.261}, "sites": [["Ag", "8g", 0.182, 0.4123, 0.25], ["Hg", "4a", 0, 0, 0], ["S", "4c", 0, 0.3199, 0.25], ["F", "8g", 0.1551, 0.8454, 0.25]], "relaxed_in": "r²SCAN", "starting_structure": "a calculated one, made by putting other elements into a structure from the Materials Project or the Crystallography Open Database and relaxing it with the learned potential PET-OMat"}, "values": {"mean_charges_e": {"Ag": 0.6, "Hg": 0.79, "S": -0.48, "F": -0.75}, "mean_basin_volumes_Å3": {"Ag": 21.5, "Hg": 20.8, "S": 21.9, "F": 14.2}}, "ground_state": {"method": "r²SCAN", "program": "our DFT code", "energy_above_hull_meV_per_atom": 38, "magnetic_order": "none"}, "run_times": {"this_property": ["Our DFT code, r²SCAN single point with Bader charges (12 atoms, 162 k-points): 35 s on 4 vCPUs (Intel Xeon)."]}}